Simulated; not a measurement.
{"formula": "La2Rh6As3", "space_group": "P-62m", "property": "electric field gradients and quadrupole couplings", "method": {"name": "r²SCAN", "program": "dft", "known_error": "In our tests on 74 crystals, none a known magnet or with a U, 83 quadrupole couplings lay typically 10% from the measured ones, but small ones can be far off, and in four salts with nearly degenerate d orbitals Fe's Mössbauer splittings were mostly 1.6 to 3 times too large."}, "notes": ["The gradients are for atoms at rest. Vzz is the tensor's principal value of largest size. A coupling is the size of eQVzz/h, for the isotope's tabulated quadrupole moment Q (Stone, IAEA, INDC(NDS)-0833, 2021). A site's number counts its element's sites in the structure's order.", "The gradients are those of the magnetic state, whose order, uneven filling of the orbitals or slight distortion can give a site a gradient or an asymmetry that the structure's symmetry forbids. Where it makes a site's atoms differ, the largest is given. An NQR line leaves out the hyperfine field of that order, which would split it."], "caution": "Some of these results are doubtful; see the notes after them.", "values": {"sites": {"La": {"Vzz_1e21_V_per_m2": 6.88, "asymmetry": 0.0, "isotope": "139La", "quadrupole_coupling_size_MHz": 34.3, "highest_NQR_line_MHz": 7.34}, "Rh1": {"Vzz_1e21_V_per_m2": -3.92, "asymmetry": 0.02}, "Rh2": {"Vzz_1e21_V_per_m2": -5.97, "asymmetry": 0.45}, "As": {"Vzz_1e21_V_per_m2": -1.66, "asymmetry": 0.51, "Vzz_axis": "at right angles to c (towards a neighbouring Rh)", "isotope": "75As", "quadrupole_coupling_size_MHz": 12.5, "highest_NQR_line_MHz": 6.49}}}, "structure": {"cell": {"a": 7.186, "c": 4.454}, "sites": [["La", "2c", "1/3", "2/3", 0], ["Rh", "3f", 0.2167, 0, 0], ["Rh", "3g", 0.7301, 0, 0.5], ["As", "3g", 0.3818, 0, 0.5]], "relaxed_in": "r²SCAN", "starting_structure": "a calculated one from the Alexandria database"}, "ground_state": {"method": "r²SCAN", "program": "dft", "energy_above_hull_meV_per_atom": 70, "magnetic_order": "ferromagnetic", "kind_of_order_is_decided_in_this_method": false}, "notes_on_the_results": {"notes": ["By Löwdin's projections, As's p orbital along the axis of Vzz holds 1.22 electrons, and the two across it 1.18 each on average. These counts move charge from anions to cations, so they compare only between sites with like neighbours, and to about 0.03 electron. In our tests an imbalance of under 0.2 electron followed the gradient poorly.", "At La, Rh1 and Rh2, a coarser mesh of k-points may change the gradient by up to a quarter, or by 0.04 × 10²¹ V/m² where it is small.", "The remaining notes are on the crystal's structure and ground state.", "The magnetic order is undecided, since the lowest states are too close to rank with confidence. DFT often gives a metal weak moments that the real one lacks, so this one's may not be real."]}, "run_times": {"this_property": ["r²SCAN single point with electric field gradients, 2 runs (11 atoms, spin-polarised): 37 s (539 k-points) and 2.6 min (1,134 k-points) on 16 vCPUs.", "r²SCAN single point (11 atoms, 539 k-points, spin-polarised): 55 s on 16 vCPUs (Intel Xeon).", "Together these used 66 vCPU-minutes."]}}